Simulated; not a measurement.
{"subject": "A step of wet etching: the Si–C bond of Si(OH)–CH₂ at a corner of the cage Si₄(CH₂)₆, whose other corners bear H, attacked in water by H₃O⁺ (hydrolysis), with 3 further water molecules", "context": "The cluster is a free molecule that stands for one site of SiC, with no lattice to hold it. The etchant is met in acid baths. Clusters and etchants are crossed systematically, so this needn't be a workable etch, and one step's rate isn't a film's etch rate.", "cluster_smiles": "O[Si:1]12C[SiH]3C[SiH](C[SiH](C3)[CH2:2]1)C2", "etchant_smiles": "[OH3+:3]", "numbered_atoms": "1 is the centre, 2 leaves it, and 3 or an atom like it attacks. Protons on N, O, S and halogens are free to move, so the names are of the starting forms.", "total_charge": 1, "method": {"search": "A learned potential (OrbMol-v2), with a correction for the solvent that we fitted to DFT, searched at random for the complexes, intermediates and saddles, with protons passing directly or by way of the other molecules. It kept only paths on which the named etchant breaks the named bond, though a water may bind the centre too, and which leave the cluster's other bonds whole. So an attack by another of the molecules, on another bond or on a capping group may be faster. Most of that search ran on a quicker network that we taught to copy the potential, which then refined the lowest. All structures are closed shells, so no path by way of radicals, or of the solid's own electrons and holes, was searched.", "structures_and_vibrations": "B3LYP-D4 in PySCF, in a C-PCM continuum of water with SMD's radii (but at least 2 Å for metals), then converged the lowest candidates, followed each saddle downhill to both its ends by relaxations in short steps, and gave the vibrations, by differences of its forces. Its basis is def2-SVP on H to F, and def2-TZVP on heavier atoms without the main groups' f functions, with diffuse functions on N, chalcogens and halogens. Every structure, vibration and energy here is from DFT or beyond. ", "energies": "Final energies are single points by PySCF, in the def2-TZVPD basis with density fitting, in SMD's continuum of water at 25 °C, with SMD18's radii for Br and I and at least 2 Å for each metal. Elements past Kr have def2's scalar-relativistic core potentials, and there is no other relativity, no spin–orbit coupling and no counterpoise correction. The second continuum is C-PCM, with 1.2 times the van der Waals radii (1.32 Å for H, and at least 2.4 Å for metals) and no surface tensions. The values in a vacuum are on the same structures. There most ions with two or more negative charges don't bind their last electrons, which only the basis holds in. CCSD(T) is a composite estimate of its basis limit in a vacuum, with ωB97M-V's solvation energy added: Hartree–Fock in quadruple zeta, MP2's correlation extrapolated from triple and quadruple zeta (both by PySCF), and Psi4's DLPNO-CCSD(T) less its local MP2 in triple zeta, with its normal cut-offs, but for a tight one on pairs and looser ones on triples. The bases are jun-cc-pV(n+d)Z for H, B to F and Al to Cl, cc-pwCVnZ for the d block, and aug-cc-pwCVnZ less its highest diffuse shell for the heavier p block, with core potentials from Cu on. The d block's outer cores and the heavier p block's d shells are correlated, and other cores are frozen. On 14 small reactions of ours, the local approximation was 0.014 eV (0.6% of their mean size) from canonical CCSD(T) on average, and at most 0.04 eV (3%), and bound every complex a little too weakly.", "charges_and_bond_orders": "Charges, Wiberg's bond orders (both in intrinsic atomic orbitals) and frontier levels are ωB97M-V's in SMD. Atoms are numbered by their lines in that point's own structure, and angles are in degrees.", "free_energies": "A free energy adds to each method's energy the zero-point and thermal terms of a rigid rotor and harmonic oscillator, with Grimme's free-rotor entropy for soft modes, at 1 mol/L. Each state is the lowest arrangement that was found for it, with no symmetry number or entropy of conformers, so values are for one bond. Changes of conformer and of hydrogen bonds, the moves of protons away from an intermediate's centre or within the reactants' and products' complexes, and a metal's uptake of water are all taken to be fast.", "barriers_and_rates": "The barrier is the largest rise in free energy along the path, from the separate reactants, their complex, or any intermediate that is reached before that rise's top. B3LYP-D4, with estimated thermal terms, judges which minima off the path are so reached. But where such a minimum seemed deep enough to raise the barrier, and its way in lay within about 30 kJ/mol of that top, ωB97M-V at 25 °C settles it for all methods. Every method's barrier is along the path that is lowest by ωB97M-V, which needn't be its own lowest. Rates are Eyring's, with no tunnelling or recrossing. The continuum is that of pure water at 25 °C at every temperature, which is a rough stand-in for a hot or concentrated bath, and its own entropy is counted in the energy. Bringing molecules together costs a gas's entropy here, so a barrier from the separate reactants probably grows too fast with temperature, by roughly 15 kJ/mol in 100 K, and these rates give no reliable activation energy."}, "known_errors": "These calculations missed their check against measurements, in every method. On 31 measured rates of molecules in water, ωB97M-V's barriers are 13 kJ/mol (17%) off on average, which is over a hundredfold in rate. It orders 49 of 53 clearly different pairs of molecules' rates rightly, but its differences are about as far off as the measured ones are large. Against 19 etch rates of Si, Ge and their compounds, each taken as one site's barrier, it's 27 kJ/mol (30%) off, and orders only 16 of 21 clear pairs rightly, so it doesn't predict selectivities. Its 22 activation energies are 30 kJ/mol (51%) too low on average. No molecule tested an oxidation, fluoride's attack on Si, or any bond of Si or Ge but Si–O, and nothing tested HfO₂, ZrO₂, a low-k film or any III–V compound but AlN. H₃O⁺ has to stay beside the bond, and one of its own few waters attacks, so its barrier is probably higher than in a bath. Water's own path also runs in such a bath, so a barrier above water's doesn't mean that this etchant slows the step. In our own tests, three new searches in place of the one, with an earlier and less thorough way of following them up, moved 102 barriers by 4 kJ/mol (6%) on average, 13 of them by over 10, and by at most 26. Converging and vibrating the structures again in a triple-zeta basis on every atom moved 21 smaller cases' barriers by 1.2 kJ/mol (1.4%) on average, and by at most 4. The forces leave out the grid's response. Adding it, on a finer grid, moved 34 structures' free energies by 0.3 kJ/mol on average (0.4% of a typical barrier), and by at most 3.", "separate_reactants": {"about": "The zero of every level is the cluster alone at 1 mol/L, and the etchant together with its waters at 1 mol/L, each in the continuum.", "cluster": {"centre": "Si2", "centre's_charge": 1.58, "centre's_neighbours": [{"atoms": "Si2–C10", "group": "CH₂(Si), which leaves", "length_ang": 1.864, "bond_order": 0.82, "charge": -1.1}, {"atoms": "Si2–O1", "group": "OH", "length_ang": 1.677, "bond_order": 0.75, "charge": -0.9, "hydrogen_bonds_accepted": 0, "angle_from_the_leaving_atom": 107}, {"atoms": "Si2–C3", "group": "CH₂(Si)", "length_ang": 1.87, "bond_order": 0.8, "charge": -1.11, "angle_from_the_leaving_atom": 109}, {"atoms": "Si2–C11", "group": "CH₂(Si)", "length_ang": 1.87, "bond_order": 0.8, "charge": -1.11, "angle_from_the_leaving_atom": 109}], "highest_filled_eV": -9.589, "lowest_empty_eV": 0.793}, "etchant_with_its_waters": {"molecules": "H₃O⁺ + 3 H₂O", "highest_filled_eV": -12.24, "imaginary_modes_counted_as_real_per_cm": ["30i"]}}, "mechanism": "dissociative: the bond breaks before the new group binds", "lowest_path_found": [{"point": "the reactants' complex", "molecules": "Si₄C₆H₁₆O + H₃O⁺ + 3 H₂O", "free_energy_at_25_C_kJ_per_mol": {"ωB97M-V": 29.3, "PBE0-D3(BJ)": 23.0, "r²SCAN-D4": 24.7, "LC-ωPBE-D3(BJ)": 28.3, "ωB97M-V in C-PCM": 30.4}, "energy_without_thermal_terms_by_ωB97M-V_kJ_per_mol": -36.7, "centre": "Si2", "centre's_charge": 1.55, "centre's_neighbours": [{"atoms": "Si2–C10", "group": "CH₂(Si), which leaves", "length_ang": 1.86, "bond_order": 0.83, "charge": -1.09}, {"atoms": "Si2–O1", "group": "OH", "length_ang": 1.698, "bond_order": 0.69, "charge": -0.83, "hydrogen_bonds_accepted": 2, "angle_from_the_leaving_atom": 106}, {"atoms": "Si2–C3", "group": "CH₂(Si)", "length_ang": 1.863, "bond_order": 0.82, "charge": -1.1, "angle_from_the_leaving_atom": 110}, {"atoms": "Si2–C11", "group": "CH₂(Si)", "length_ang": 1.863, "bond_order": 0.82, "charge": -1.1, "angle_from_the_leaving_atom": 110}]}, {"point": "saddle 1", "what": "Between the two ends of its descents, Si2–C10 breaks, H32 moves from O12 to O15, H36 moves from O14 to O12 and H40 moves from O15 to C10.", "unstable_mode_per_cm": "147i", "that_mode_mostly_changes": ["O15–H40"], "free_energy_at_25_C_kJ_per_mol": {"ωB97M-V": 157.9, "PBE0-D3(BJ)": 150.7, "r²SCAN-D4": 145.3, "LC-ωPBE-D3(BJ)": 160.0, "ωB97M-V in C-PCM": 156.2}, "energy_without_thermal_terms_by_ωB97M-V_kJ_per_mol": 98.1, "centre": "Si2", "centre's_charge": 1.64, "centre's_neighbours": [{"atoms": "Si2–C10", "group": "CH₃(Si), which leaves", "length_ang": 2.025, "bond_order": 0.46, "charge": -1.09}, {"atoms": "Si2–O1", "group": "OH", "length_ang": 1.64, "bond_order": 0.82, "charge": -0.88, "hydrogen_bonds_accepted": 1, "angle_from_the_leaving_atom": 103}, {"atoms": "Si2–C3", "group": "CH₂(Si)", "length_ang": 1.843, "bond_order": 0.85, "charge": -1.11, "angle_from_the_leaving_atom": 107}, {"atoms": "Si2–C11", "group": "CH₂(Si)", "length_ang": 1.839, "bond_order": 0.87, "charge": -1.1, "angle_from_the_leaving_atom": 107}], "other_changing_bonds": [{"atoms": "C10–H40", "length_ang": 1.192, "bond_order": 0.61}, {"atoms": "O15–H40", "length_ang": 1.604, "bond_order": 0.16}]}, {"point": "intermediate 1", "what": "an intermediate with the bond broken and nothing in its place", "molecules": "Si₄C₆H₁₇O⁺ + 4 H₂O", "free_energy_at_25_C_kJ_per_mol": {"ωB97M-V": 71.6, "PBE0-D3(BJ)": 68.4, "r²SCAN-D4": 62.2, "LC-ωPBE-D3(BJ)": 79.2, "ωB97M-V in C-PCM": 64.9}, "energy_without_thermal_terms_by_ωB97M-V_kJ_per_mol": 15.4, "centre": "Si2", "centre's_charge": 1.59, "centre's_neighbours": [{"atoms": "Si2–C10", "group": "CH₃(Si), which leaves", "length_ang": 4.332, "bond_order": 0, "charge": -0.87}, {"atoms": "Si2–O1", "group": "OH", "length_ang": 1.614, "bond_order": 0.9, "charge": -0.88, "hydrogen_bonds_accepted": 0, "angle_from_the_leaving_atom": 101}, {"atoms": "Si2–C3", "group": "CH₂(Si)", "length_ang": 1.835, "bond_order": 0.86, "charge": -1.11, "angle_from_the_leaving_atom": 101}, {"atoms": "Si2–C11", "group": "CH₂(Si)", "length_ang": 1.833, "bond_order": 0.89, "charge": -1.1, "angle_from_the_leaving_atom": 101}], "imaginary_modes_counted_as_real_per_cm": ["27i"]}, {"point": "held point 1", "what": "No lower saddle was found for this part, in which Si2–O14 forms. In its place this is the structure relaxed with Si2–O14 held apart, from which DFT falls to the bonded side when it's let go.", "force_left_on_that_bond_eV_per_ang": 0.02, "free_energy_at_25_C_kJ_per_mol": {"ωB97M-V": 81.4, "PBE0-D3(BJ)": 77.7, "r²SCAN-D4": 72.7, "LC-ωPBE-D3(BJ)": 87.2, "ωB97M-V in C-PCM": 79.4}, "energy_without_thermal_terms_by_ωB97M-V_kJ_per_mol": 26.6, "centre": "Si2", "centre's_charge": 1.59, "centre's_neighbours": [{"atoms": "Si2–C10", "group": "CH₃(Si), which leaves", "length_ang": 4.325, "bond_order": 0, "charge": -0.88}, {"atoms": "Si2–O1", "group": "OH", "length_ang": 1.611, "bond_order": 0.91, "charge": -0.89, "hydrogen_bonds_accepted": 0, "angle_from_the_leaving_atom": 99}, {"atoms": "Si2–C3", "group": "CH₂(Si)", "length_ang": 1.833, "bond_order": 0.88, "charge": -1.1, "angle_from_the_leaving_atom": 100}, {"atoms": "Si2–C11", "group": "CH₂(Si)", "length_ang": 1.836, "bond_order": 0.87, "charge": -1.11, "angle_from_the_leaving_atom": 100}, {"atoms": "Si2–O14", "group": "OH₂", "length_ang": 3.569, "bond_order": 0, "charge": -0.78, "hydrogen_bonds_accepted": 1, "angle_from_the_leaving_atom": 171}]}, {"point": "the products' complex", "molecules": "Si₄C₆H₁₈O₂ + H₃O⁺ + 2 H₂O", "free_energy_at_25_C_kJ_per_mol": {"ωB97M-V": -37.8, "PBE0-D3(BJ)": -34.9, "r²SCAN-D4": -42.7, "LC-ωPBE-D3(BJ)": -32.4, "ωB97M-V in C-PCM": -37.4}, "energy_without_thermal_terms_by_ωB97M-V_kJ_per_mol": -102.1, "centre": "Si2", "centre's_charge": 1.7, "centre's_neighbours": [{"atoms": "Si2–C10", "group": "CH₃(Si), which leaves", "length_ang": 6.022, "bond_order": 0, "charge": -0.89}, {"atoms": "Si2–O1", "group": "OH", "length_ang": 1.671, "bond_order": 0.74, "charge": -0.87, "hydrogen_bonds_accepted": 1}, {"atoms": "Si2–C3", "group": "CH₂(Si)", "length_ang": 1.848, "bond_order": 0.83, "charge": -1.11}, {"atoms": "Si2–C11", "group": "CH₂(Si)", "length_ang": 1.844, "bond_order": 0.83, "charge": -1.1}, {"atoms": "Si2–O15", "group": "OH", "length_ang": 1.684, "bond_order": 0.68, "charge": -0.85, "hydrogen_bonds_accepted": 1}]}], "barrier": {"at_25_C_kJ_per_mol": {"ωB97M-V": 157.9, "PBE0-D3(BJ)": 150.7, "r²SCAN-D4": 145.3, "LC-ωPBE-D3(BJ)": 160.0, "ωB97M-V in C-PCM": 156.2}, "range_over_the_methods_kJ_per_mol": 14.7, "that_range_as_percent_of_ωB97M-V's_barrier": 9, "by_ωB97M-V_it_runs": "from the separate reactants to saddle 1", "its_parts_by_ωB97M-V_kJ_per_mol": {"energy_in_a_vacuum": 27.9, "the_continuum": 70.2, "zero_point_energy": 2.8, "thermal_enthalpy": -2.1, "minus_T_times_entropy": 59.0}}, "rates": [{"celsius": 25, "barrier_by_ωB97M-V_kJ_per_mol": 157.9, "log10_of_the_rate_per_second_with_1_mol_per_L_of_etchant": {"ωB97M-V": -14.9, "PBE0-D3(BJ)": -13.6, "r²SCAN-D4": -12.7, "LC-ωPBE-D3(BJ)": -15.2, "ωB97M-V in C-PCM": -14.6}, "log10_of_the_dilute_rate_constant_from_the_separate_reactants_by_ωB97M-V_L_per_mol_s": -14.9}, {"celsius": 80, "barrier_by_ωB97M-V_kJ_per_mol": 168.8, "log10_of_the_rate_per_second_with_1_mol_per_L_of_etchant": {"ωB97M-V": -12.1, "PBE0-D3(BJ)": -11.0, "r²SCAN-D4": -10.2, "LC-ωPBE-D3(BJ)": -12.4, "ωB97M-V in C-PCM": -11.8}}, {"celsius": 160, "barrier_by_ωB97M-V_kJ_per_mol": 184.5, "log10_of_the_rate_per_second_with_1_mol_per_L_of_etchant": {"ωB97M-V": -9.3, "PBE0-D3(BJ)": -8.4, "r²SCAN-D4": -7.8, "LC-ωPBE-D3(BJ)": -9.5, "ωB97M-V in C-PCM": -9.1}}], "another_path": {"mechanism": "direct: no adduct of the new group was found to lie on the path", "points": ["the reactants' complex", {"point": "saddle 2", "what": "Between the two ends of its descents, Si2–O13 forms, Si2–C10 breaks, H39 moves from O12 to O15 and H40 moves from O15 to C10.", "unstable_mode_per_cm": "216i", "that_mode_mostly_changes": ["O15–H40"], "free_energy_at_25_C_kJ_per_mol": {"ωB97M-V": 166.3, "PBE0-D3(BJ)": 161.0, "r²SCAN-D4": 156.1, "LC-ωPBE-D3(BJ)": 167.7, "ωB97M-V in C-PCM": 170.6}, "energy_without_thermal_terms_by_ωB97M-V_kJ_per_mol": 110.7, "centre": "Si2", "centre's_charge": 1.59, "centre's_neighbours": [{"atoms": "Si2–C10", "group": "CH₃(Si), which leaves", "length_ang": 1.948, "bond_order": 0.65, "charge": -1.09}, {"atoms": "Si2–O1", "group": "OH", "length_ang": 1.651, "bond_order": 0.8, "charge": -0.88, "hydrogen_bonds_accepted": 1, "angle_from_the_leaving_atom": 109}, {"atoms": "Si2–C3", "group": "CH₂(Si)", "length_ang": 1.854, "bond_order": 0.82, "charge": -1.11, "angle_from_the_leaving_atom": 107}, {"atoms": "Si2–C11", "group": "CH₂(Si)", "length_ang": 1.85, "bond_order": 0.85, "charge": -1.1, "angle_from_the_leaving_atom": 109}], "other_changing_bonds": [{"atoms": "C10–H40", "length_ang": 1.216, "bond_order": 0.57}, {"atoms": "O15–H40", "length_ang": 1.562, "bond_order": 0.18}]}, "the products' complex"], "barrier_at_25_C_kJ_per_mol": {"ωB97M-V": 166.3, "PBE0-D3(BJ)": 161.0, "r²SCAN-D4": 156.1, "LC-ωPBE-D3(BJ)": 167.7, "ωB97M-V in C-PCM": 170.6}}, "net_reaction": {"about": "That bond's reaction with the neutral reagent, between separate molecules in the continuum with no explicit water, each at 1 mol/L but for water, which is pure. Against eight measured equilibria, ωB97M-V's net reactions are 28 kJ/mol (109%) too favourable for the four in which HF replaces a borate's OH, and 6 (47%) off on average for the rest.", "smiles": "O + O[Si]12C[SiH]3C[SiH](C[SiH](C3)C1)C2 >> C[SiH]1C[SiH]2C[SiH](C1)C[Si](O)(O)C2", "free_energy_at_25_C_kJ_per_mol": {"ωB97M-V": -61.4, "PBE0-D3(BJ)": -53.9, "r²SCAN-D4": -65.4, "LC-ωPBE-D3(BJ)": -53.0, "CCSD(T)": -58.7, "ωB97M-V in C-PCM": -65.0}, "energy_without_thermal_terms_by_ωB97M-V_kJ_per_mol": -88.9}, "starts_in_the_search": 8929, "series": ["SiR with three bridges to the cage Si₄(CH₂)₆, in which what changes is the group R on the centre", "Si(OH)–CH₂ at a corner of the cage Si₄(CH₂)₆, whose other corners bear H with each etchant"], "run_times": ["search by a learned potential (OrbMol-v2) plus a model of solvation (40 atoms): 1,074 s on 32 vCPUs (Intel Xeon).", "convergence of saddles, with the descents to their ends, by B3LYP-D4 in C-PCM water, in PySCF, 5 runs (40 atoms): 371 to 4,042 s each on 16 vCPUs (AMD EPYC, Intel Xeon).", "relaxation of the lowest candidates by B3LYP-D4 in C-PCM water, in PySCF, 4 runs (40 atoms): 419 to 967 s each on 16 vCPUs (AMD EPYC, Intel Xeon).", "vibrations by B3LYP-D4 in C-PCM water, in PySCF, 13 runs (30 to 40 atoms): 657 to 1,057 s each on 32 vCPUs (AMD EPYC, Intel Xeon).", "def2-TZVPD single points in PySCF, in four functionals in SMD water, and in ωB97M-V also in C-PCM and a vacuum, 10 runs (30 to 40 atoms): 619 to 2,562 s each on 8 vCPUs (AMD EPYC, Intel Xeon).", "search by a learned potential (OrbMol-v2) plus a model of solvation, 3 runs (13 to 30 atoms): 41 to 310 s each on 16 vCPUs (AMD EPYC, Intel Xeon).", "relaxation of the lowest candidates by B3LYP-D4 in C-PCM water, in PySCF, 2 runs (27 to 30 atoms): 58 to 375 s each on 8 vCPUs (AMD EPYC).", "vibrations by B3LYP-D4 in C-PCM water, in PySCF (27 atoms): 753 s on 16 vCPUs (AMD EPYC).", "relaxation of the lowest candidates by B3LYP-D4 in C-PCM water, in PySCF, 2 runs (3 to 13 atoms): 17 to 107 s each on 4 vCPUs (AMD EPYC).", "vibrations by B3LYP-D4 in C-PCM water, in PySCF, 2 runs (3 to 13 atoms): 7 to 149 s each on 4 vCPUs (AMD EPYC, Intel Xeon).", "search by a learned potential (OrbMol-v2) plus a model of solvation (3 atoms): 10 s on 4 vCPUs (AMD EPYC).", "def2-TZVPD single points in PySCF, in four functionals in SMD water, and in ωB97M-V also in C-PCM and a vacuum, 3 runs (3 to 27 atoms): 18 to 974 s each on 4 vCPUs (AMD EPYC)."]}